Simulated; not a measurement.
{"formula": "Tb5Sb3", "space_group": "P6_3/mcm", "property": "magnetic ground state among collinear orders", "method": {"name": "r²SCAN+rVV10", "program": "our DFT code", "known_error": "On metals with no moment on V to Ni or in an f shell in our tests, it told rightly whether a magnet has a net moment or is an antiferromagnet in 4 of 7, gave moments to 7 of 18 that have no magnetic order, and made weak magnets' moments several times too large. Its competing phases and elements may have used one too. Put on one zero, their energies agreed within 0.13 meV per atom in nine of ten, but about one magnetic run in fifty ended in another state."}, "notes": ["The moments are spins alone, and a site's is that within a sphere whose radius is about 0.4 of its atom's shortest bond.", "A label such as Tb1 counts that element's sites, in the structure's order.", "The values with spin–orbit coupling rest on a further run, with no atom moved and the spins started along c. All the others leave it out. That run, and the one without it on the same k-points, are VASP's in r²SCAN, since our DFT code can't add it with our PAW files that hold 4f electrons in the core. VASP's hold them there too.", "Tb is calculated as trivalent, with its 4f electrons held in the core, so their moment and levels are left out. Its PAW file is pslibrary's, regenerated with an added f projector that was set by agreement with VASP.", "The ground state's values with spin–orbit coupling are our DFT code's without it, plus the changes that VASP finds in r²SCAN, since our DFT code can't add it with our PAW files that hold 4f electrons in the core."], "caution": "Some of these results are doubtful; see the notes after them.", "structure": {"cell": {"a": 8.967, "c": 6.272}, "sites": [["Tb", "4d", "1/3", "2/3", 0], ["Tb", "6g", 0.2483, 0, 0.25], ["Sb", "6g", 0.6128, 0, 0.25]], "relaxed_in": "r²SCAN+rVV10", "starting_structure": "a calculated one from the Materials Project"}, "values": {"magnetic_order_without_4f_moments": "antiferromagnetic", "kind_of_order_is_decided_in_this_method": false, "net_moment_without_4f_moments_μB_per_formula_unit": 0.0, "site_moments_without_4f_moments_μB": {"Tb1": [0.18, -0.18]}, "with_spin_orbit": {"sizes_of_spin_moments_without_4f_moments_μB": {"Tb": {"from": 0.0, "to": 0.17}}}, "without_it_on_the_same_k_points": {"sizes_of_spin_moments_without_4f_moments_μB": {"Tb": {"from": 0.0, "to": 0.18}}}, "list_of_orders": [{"order": "parallel spins", "energy_meV_per_magnetic_atom": 0}, {"order": "the ground state's order (spins opposed in all of the Tb1–Tb1 pairs at 5.18 Å)", "energy_meV_per_magnetic_atom": 1.9}, {"order": "no moments", "energy_meV_per_magnetic_atom": 6.8}]}, "ground_state": {"method": "r²SCAN+rVV10", "program": "our DFT code", "energy_above_hull_meV_per_atom": 0}, "notes_on_the_results": {"notes": ["By their coarse meshes of k-points, the list's energies can be several meV off.", "Its only moments lie outside the 4f shells of Tb. The real crystal's order would be set by the 4f moments, which are left out.", "Learned potentials relaxed some other structures of this formula and put them higher, and DFT didn't calculate them, so one may still be lower.", "The magnetic order is undecided, since the lowest states are too close to rank with confidence. One of them has a net moment of 0.9 μB per formula unit, and the values are for another. Spins are parallel out to 3.14 Å, and opposed in all of the Tb1–Tb1 pairs at 5.18 Å and in all at 6.05 Å. The spins form alternating (100) layers, 2.6 to 5.2 Å apart. DFT often gives a metal weak moments, outside its 4f shells, that the real one lacks, so this one's may not be real. In the real crystal, ordered 4f spins can induce such weak moments, and set their order.", "This is the lowest state found from 14 collinear starts. The list's distances and energies, per magnetic atom, are from rougher runs with fewer k-points, on the structure relaxed from parallel spins. With the full k-points, and relaxed only where that promised a gain, this state lies 0.2 meV per magnetic atom below parallel spins. Relaxing this order promised next to no gain, so its structure is the one to which the parallel start relaxed. The atoms that count as magnetic here are 2/5 of the Tb."]}}